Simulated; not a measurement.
{"formula": "ScAl3N4", "space_group": "Cm", "property": "a calculation that gave no result", "of": {"calculation": "a search for hops corrected by DFT", "settings": {"ion": "N", "by": "vacancy", "directions": 1}}, "method": {"name": "a search for hops corrected by DFT, for the crystal as relaxed in r²SCAN", "program": "UPET 0.3.1, and the DFT code"}, "notes": ["The remaining notes are on the crystal's structure and ground state.", "The gap in r²SCAN is typically 20 to 30% too narrow, by our tests."], "structure": {"cell": {"a": 11.564, "b": 3.205, "c": 5.596, "beta": 118.94}, "sites": [["Sc", "2a", 0, 0, 0], ["Al", "2a", 0.2402, 0, 0.8994], ["Al", "2a", 0.4946, 0, 0.4882], ["Al", "2a", 0.7479, 0, 0.4151], ["N", "2a", 0.052, 0, 0.6956], ["N", "2a", 0.3007, 0, 0.2941], ["N", "2a", 0.5628, 0, 0.2479], ["N", "2a", 0.7946, 0, 0.7943]], "relaxed_in": "r²SCAN", "starting_structure": "an ordered model of a disordered alloy, made by putting other elements into a structure from the Materials Project or the Crystallography Open Database and relaxing it with the learned potential PET-OMat"}, "ground_state": {"method": "r²SCAN", "program": "dft", "energy_above_hull_meV_per_atom": 157, "magnetic_order": "none"}, "notes_on_the_results": {"notes": ["No barrier is given for N by vacancies, since DFT didn't settle the saddle in 10 steps from the learned potential's structure. The search ran in the learned potential PET-MAD, in a supercell of 64 atoms that repeats every 8.5 Å, with the crystal's lattice held. The vacancy is made by removing N³⁻, against a uniform background charge. A real vacancy may take a lower charge than that. As the potential relaxes it in this supercell, without DFT, the vacancy is lowest at N3. It is 0.36 eV higher at N1, 0.55 eV higher at N4 and 0.86 eV higher at N2. In r²SCAN, N2 is the lowest, and N3 is 0.35 eV higher, N1 is 0.58 eV higher and N4 is 1.14 eV higher. Energies are counted from the vacancy's lowest form, and the potential's values, in the same supercell, are in brackets. Those come from structures that the potential relaxed and DFT didn't. The vacancy's hop calculated in r²SCAN is one from N4 to N4, of 3.21 Å along b, with its saddle at 5.68 eV (3.42). DFT's steps broke off before they had settled the saddle at 5.68 eV, so that energy is only the last step's, and is no result. The potential's own energies, on structures that it relaxed and DFT didn't, give 3.42 eV in this supercell. Taken as they stand, DFT's give a path along b at 5.68 eV. That figure comes from a run that broke down, so it is no result. In the supercell the potential has 4.01 eV for the saddle that limits its own easiest path, and on the same structures, with no atom moved, a second potential, PET-OMat, has 3.83 eV."]}, "run_times": {"this_calculation": ["The learned potential PET-MAD, relaxations and nudged elastic bands for a vacancy's hops (63 atoms, at least 16 paths, minima and saddles relaxed again with 319 atoms): 27 min on 16 vCPUs (Intel Xeon).", "The learned potential PET-MAD, finite-difference Hessian to precondition DFT's steps, 5 runs (63 atoms): 38 to 81 s each on 4 vCPUs, summing to 4.2 min.", "r²SCAN single point, 32 runs (63 atoms, 1 k-point, charged cell): 9 to 21 s each on 4 vCPUs, summing to 7.3 min.", "Together these used 8.0 vCPU-hours."]}}